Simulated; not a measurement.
{"material": "W(110) on Ti-ended Ti₃AlC₂(0001) (312 MAX structure)", "family": "metal films on conducting carbides and nitrides", "design": {"metal": "W(110)", "substrate": "Ti3AlC2(0001):Ti"}, "interface": "W(110) on Ti-ended Ti₃AlC₂(0001) (312 MAX structure)", "metal_structure": "bcc", "model": "A clean film on a clean face, at 0 K. It is strained to a common cell with at least six of its atoms to a layer, and never to a smaller one or a multiple of that, even where the two lattices match, so it usually meets the face at many different sites. The work of adhesion is the work to part them, or twice the metal's surface energy if that is less. The contact angle follows from it by the Young–Dupré equation.", "method": "r²SCAN+rVV10 with PAW at 450 eV, in the DFT code. The learned potential PET-MAD searched for the face's reconstruction and the film's placing, and DFT relaxed the lowest that it found, with the ceramic's lower half held and the film's outer layers rigid. There is no dipole correction. Each material's crystal and surface energy, and an insulator's band edges, were calculated once beforehand, and aren't among this design's timed runs.", "check_against_measurements": {"summary": "The work of adhesion was compared with published wetting, mostly read at second hand (Samsonov 1980, Xiao 1996, Nicholas 1998, Frage 2002, and others). Nearly all is of liquid drops, whose works were divided by 0.78, the median ratio of the liquids' measured tensions to the calculated surface energies. Only six pairs on these crystals were scored, too few for a verdict. Changes between Ag, Cu, Co and Ni on TiN were 0.89 J/m² off, against 1.68 for predicting none. The one change of substrate was 2.7 J/m² off, against a single doubtful angle for Co on ZrN, so the least change is supported only for a change of metal. On TiN and TiC, Ag, Cu, Co and Sn came out 0.5 to 1.2 J/m² too high. Pairs that reacted in the laboratory or were disputed were left out, though some are allowed here, such as Co on TiC. The angle was not scored, and the height is unchecked. Those six are all on the rock salt structure. Two that were found later, Cu on Mo₂C and Ag on Ti₂SnC, were missed by 0.1 and 0.2 J/m². The second was calculated to wet fully, so its value is just twice silver's surface energy. The other structures are unchecked, as are films of Sb, Bi and compounds.", "properties": {"work of adhesion": {"bar": "missed, with an error in a change of 1.30 J/m² where at most 0.45 was allowed, on 4 independent changes where 8 were needed", "least_change_taken_as_resolved": "1.5 J/m²"}}}, "warnings": ["This face's ending names its highest atoms, or an ionic crystal's highest cation, which needn't make up its whole outer plane."], "work_of_adhesion_J_per_m2": 5.12, "work_to_part_J_per_m2": 5.12, "work_to_part_before_sides_relax_J_per_m2": 5.3, "work_to_part_by_PET_MAD_J_per_m2": 4.91, "given_back_as_sides_relax_J_per_m2": {"film": 0.08, "ceramic": 0.09}, "contact_angle_degrees": 72, "metal_surface_energy_J_per_m2": 3.91, "ceramic_surface_energy_mean_of_both_faces_J_per_m2": 2.29, "first_layer_above_highest_ceramic_atom_angstrom": 2.46, "first_layer_to_nearest_ceramic_atom": {"W–Ti": {"least_angstrom": 2.63, "mean_angstrom": 2.78, "film_atoms": 6, "film_atoms_near_the_least": 6, "near_means_within_angstrom": 0.35}, "W–C": {"least_angstrom": 3.63, "mean_angstrom": 3.75, "film_atoms": 6, "film_atoms_near_the_least": 6, "near_means_within_angstrom": 0.35}, "W–Al": {"least_angstrom": 9.51, "mean_angstrom": 9.6, "film_atoms": 6, "film_atoms_near_the_least": 6, "near_means_within_angstrom": 0.35}}, "in_the_top_angstrom_of_a_cell_of_the_bare_face": "1 Ti", "area_angstrom2": 40.6, "film_principal_strains": [-0.0108, -0.0308], "angle_as_laid_between_film_shortest_in_plane_bond_and_face_shortest_repeat_degrees": 19.1, "k_mesh": [5, 3, 1], "crystals": ["Ti₃AlC₂ is indexed in P63/mmc, with a = 3.064 Å, c = 18.600 Å, as DFT relaxed it. It started from the Materials Project's entry mp-3747, which PET-MAD relaxed first."], "structure_relaxed_by_PET_MAD": {"cell_angstrom": [[4.596, -2.653, 0.0], [1.532, 7.96, 0.0], [0.0, 0.0, 36.628]], "elements": ["Ti", "Ti", "Ti", "Ti", "Ti", "C", "C", "C", "C", "C", "Ti", "Ti", "Ti", "Ti", "Ti", "C", "C", "C", "C", "C", "Ti", "Ti", "Ti", "Ti", "Ti", "Al", "Al", "Al", "Al", "Al", "Ti", "Ti", "Ti", "Ti", "Ti", "C", "C", "C", "C", "C", "Ti", "Ti", "Ti", "Ti", "Ti", "C", "C", "C", "C", "C", "Ti", "Ti", "Ti", "Ti", "Ti", "Al", "Al", "Al", "Al", "Al", "W", "W", "W", "W", "W", "W", "W", "W", "W", "W", "W", "W", "W", "W", "W", "W", "W", "W", "W", "W", "W", "W", "W", "W"], "positions_angstrom": [[4.618, 0.912, 21.84], [3.037, -1.714, 21.819], [1.442, 0.856, 21.809], [3.126, 3.536, 21.817], [1.511, 6.164, 21.874], [1.552, 4.415, 20.729], [4.573, -0.863, 20.711], [3.044, 1.754, 20.761], [4.604, 4.443, 20.727], [1.498, -0.887, 20.71], [3.057, 5.312, 19.437], [1.532, 2.655, 19.44], [4.591, 2.653, 19.451], [-0.018, 0.0, 19.438], [3.052, 0.013, 19.438], [4.589, 0.887, 18.14], [3.054, -1.766, 18.129], [1.523, 0.888, 18.131], [3.06, 3.538, 18.137], [1.524, 6.192, 18.136], [1.523, 4.424, 17.058], [4.587, -0.882, 17.054], [3.058, 1.772, 17.055], [4.588, 4.421, 17.054], [1.523, -0.882, 17.051], [3.058, 5.308, 14.767], [1.527, 2.657, 14.767], [4.592, 2.655, 14.767], [-0.006, 0.002, 14.766], [3.059, 0.004, 14.766], [1.532, 4.422, 12.473], [4.596, -0.884, 12.473], [3.064, 1.769, 12.473], [4.596, 4.422, 12.473], [1.532, -0.884, 12.473], [4.596, 0.884, 11.401], [4.596, 6.191, 11.401], [1.532, 0.884, 11.401], [3.064, 3.538, 11.401], [1.532, 6.191, 11.401], [3.064, 5.307, 10.104], [1.532, 2.653, 10.104], [4.596, 2.653, 10.104], [4.596, -2.653, 10.104], [3.064, 0.0, 10.104], [1.532, 4.422, 8.824], [4.596, -0.884, 8.824], [3.064, 1.769, 8.824], [4.596, 4.422, 8.824], [1.532, -0.884, 8.824], [4.596, 0.884, 7.735], [4.596, 6.191, 7.735], [1.532, 0.884, 7.735], [3.064, 3.538, 7.735], [1.532, 6.191, 7.735], [3.064, 5.307, 5.5], [1.532, 2.653, 5.5], [4.596, 2.653, 5.5], [6.128, 5.307, 5.5], [3.064, -0.0, 5.5], [2.371, 3.834, 24.379], [2.0, 1.192, 24.387], [2.981, 6.456, 24.314], [4.707, 2.515, 24.314], [4.226, -0.215, 24.345], [5.283, 5.122, 24.305], [3.847, 4.474, 26.629], [3.335, 1.82, 26.625], [2.833, -0.851, 26.611], [1.549, 5.816, 26.614], [1.032, 3.162, 26.63], [0.536, 0.488, 26.631], [2.441, 3.814, 28.892], [1.93, 1.16, 28.892], [2.952, 6.467, 28.892], [4.739, 2.487, 28.892], [4.228, -0.167, 28.892], [5.249, 5.14, 28.892], [3.845, 4.477, 31.128], [3.334, 1.823, 31.128], [2.824, -0.83, 31.128], [1.547, 5.804, 31.128], [1.037, 3.15, 31.128], [0.526, 0.497, 31.128]]}, "structure_relaxed_by_DFT": {"cell_angstrom": [[4.596, -2.653, 0.0], [1.532, 7.96, 0.0], [0.0, 0.0, 36.628]], "elements": ["Ti", "Ti", "Ti", "Ti", "Ti", "C", "C", "C", "C", "C", "Ti", "Ti", "Ti", "Ti", "Ti", "C", "C", "C", "C", "C", "Ti", "Ti", "Ti", "Ti", "Ti", "Al", "Al", "Al", "Al", "Al", "Ti", "Ti", "Ti", "Ti", "Ti", "C", "C", "C", "C", "C", "Ti", "Ti", "Ti", "Ti", "Ti", "C", "C", "C", "C", "C", "Ti", "Ti", "Ti", "Ti", "Ti", "Al", "Al", "Al", "Al", "Al", "W", "W", "W", "W", "W", "W", "W", "W", "W", "W", "W", "W", "W", "W", "W", "W", "W", "W", "W", "W", "W", "W", "W", "W"], "positions_angstrom": [[4.606, 0.908, 21.806], [3.03, -1.733, 21.796], [1.435, 0.849, 21.794], [3.116, 3.528, 21.791], [1.508, 6.157, 21.837], [1.543, 4.408, 20.701], [4.565, -0.869, 20.696], [3.037, 1.755, 20.723], [4.593, 4.429, 20.7], [1.498, -0.89, 20.691], [3.047, 5.305, 19.422], [1.524, 2.649, 19.43], [4.588, 2.65, 19.421], [-0.026, -0.007, 19.421], [3.043, 0.005, 19.424], [4.582, 0.882, 18.133], [3.048, -1.769, 18.124], [1.517, 0.885, 18.123], [3.052, 3.533, 18.128], [1.518, 6.189, 18.129], [1.522, 4.42, 17.05], [4.584, -0.884, 17.051], [3.054, 1.768, 17.052], [4.582, 4.421, 17.048], [1.517, -0.886, 17.048], [3.058, 5.307, 14.763], [1.528, 2.654, 14.764], [4.59, 2.652, 14.764], [-0.006, 0.002, 14.763], [3.059, 0.002, 14.763], [1.532, 4.422, 12.473], [4.596, -0.884, 12.473], [3.064, 1.769, 12.473], [4.596, 4.422, 12.473], [1.532, -0.884, 12.473], [4.596, 0.884, 11.401], [4.596, 6.191, 11.401], [1.532, 0.884, 11.401], [3.064, 3.538, 11.401], [1.532, 6.191, 11.401], [3.064, 5.307, 10.104], [1.532, 2.653, 10.104], [4.596, 2.653, 10.104], [4.596, -2.653, 10.104], [3.064, 0.0, 10.104], [1.532, 4.422, 8.824], [4.596, -0.884, 8.824], [3.064, 1.769, 8.824], [4.596, 4.422, 8.824], [1.532, -0.884, 8.824], [4.596, 0.884, 7.735], [4.596, 6.191, 7.735], [1.532, 0.884, 7.735], [3.064, 3.538, 7.735], [1.532, 6.191, 7.735], [3.064, 5.307, 5.5], [1.532, 2.653, 5.5], [4.596, 2.653, 5.5], [6.128, 5.307, 5.5], [3.064, -0.0, 5.5], [2.391, 3.843, 24.333], [2.016, 1.178, 24.339], [2.99, 6.457, 24.27], [4.706, 2.522, 24.268], [4.25, -0.21, 24.296], [5.298, 5.127, 24.261], [3.858, 4.481, 26.568], [3.342, 1.822, 26.564], [2.846, -0.837, 26.55], [1.557, 5.815, 26.552], [1.048, 3.161, 26.565], [0.544, 0.488, 26.565], [2.453, 3.815, 28.835], [1.942, 1.162, 28.835], [2.964, 6.469, 28.835], [4.751, 2.488, 28.835], [4.24, -0.165, 28.835], [5.262, 5.142, 28.835], [3.857, 4.479, 31.071], [3.347, 1.825, 31.071], [2.836, -0.828, 31.071], [1.559, 5.805, 31.071], [1.049, 3.152, 31.071], [0.538, 0.498, 31.071]]}, "notes_on_the_results": {"warnings": ["The ceramic itself would cleave for less than the work of adhesion, at 4.58 J/m²."]}, "run_times": ["search of a film's placings with PET-MAD (84 atoms): 38 s on 16 vCPUs (Intel Xeon).", "r²SCAN+rVV10 relaxation of a slab, 5 runs (24 to 84 atoms): 26 to 242 s each on 16 vCPUs (AMD EPYC, Intel Xeon)."]}